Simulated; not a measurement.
{"formula": "ZrTaC2", "space_group": "R-3m", "property": "plasma frequency and Fermi velocity", "method": {"name": "r²SCAN", "program": "The DFT code and BoltzTraP2 26.3.1", "known_error": "In our tests on 28 metals, its plasma frequencies missed the measured ones by 13% in the median and were mostly too high, most of all in the magnets Fe and FeSn, at 1.7 and 2.6 times the measured."}, "notes": ["BoltzTraP2 interpolated the bands from 396 irreducible k-points. The sums over the Fermi surface are at 300 K, without spin–orbit coupling. The plasma frequency is Drude's, unscreened. All electrons are taken to have one mean free path λ, which isn't calculated. Correlations that make electrons heavier are left out."], "structure": {"cell": {"a": 3.23, "c": 15.917}, "sites": [["Zr", "3a", 0, 0, 0], ["Ta", "3b", 0, 0, 0.5], ["C", "6c", 0, 0, 0.2452]], "relaxed_in": "r²SCAN", "starting_structure": "a calculated one from the Materials Project"}, "values": {"plasma_frequency_eV": 6.24, "rms_fermi_velocity_1e5_m_per_s": 8.1, "resistivity_times_mean_free_path_1e-16_ohm_m2": 10.6, "lowest_plasma_frequency_eV": 6.06, "highest_plasma_frequency_eV": 6.6, "resistivity_times_mean_free_path_along_best_axis_1e-16_ohm_m2": 9.57, "resistivity_times_mean_free_path_along_worst_axis_1e-16_ohm_m2": 11.1}, "ground_state": {"method": "r²SCAN", "program": "dft", "energy_above_hull_meV_per_atom": 0, "magnetic_order": "none"}, "notes_on_the_results": {"notes": ["The plasma frequency is 6.06 eV in the ab plane and 6.60 along c, with a root mean square of 6.24.", "The resistivity times λ is 11.1 × 10⁻¹⁶ Ω m² in the ab plane and 9.57 along c, with a harmonic mean of 10.6."]}, "run_times": {"this_property": ["r²SCAN single point with band energies, 3 runs (4 atoms, 864 k-points): from 6 s (bands at 144 k-points) to 8 s (bands at 320 k-points) on 4 vCPUs, summing to 21 s.", "BoltzTraP2, band interpolation and Boltzmann transport, 2 runs (4 atoms, 6 bands): 8 s (396 irreducible k-points) and 16 s (144 irreducible k-points) on 4 vCPUs (AMD EPYC).", "Together these used 3.0 vCPU-minutes."]}}